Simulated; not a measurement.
{"formula": "Sr2Rh2Al", "space_group": "Immm", "property": "relaxed structure and formation energy", "method": {"name": "r²SCAN", "program": "dft", "known_error": "On alloys and other crystals with few anions or none in our tests, it missed measured formation enthalpies by 0.05 eV per atom and volumes by 1.5% on average. Its competing phases and elements may have used any of our builds. Put on one zero, their energies agreed within 0.13 meV per atom in nine of ten, but about one magnetic run in fifty ended in another state."}, "notes": ["A learned potential took the relaxation's first steps, and DFT finished it. No distortion of lower symmetry was looked for, except any that an order of spins or orbitals brings, so the crystal may be unstable against one.", "The hull is built from a list of measured and predicted phases of these elements, in the same method. Most of those were relaxed by a learned potential and then loosely by DFT, which in a few left the potential's cell as it was.", "In our tests the cohesive energies of 22 transition metals missed by 0.4 eV per atom on average, and a compound carries its elements' errors in proportion.", "The states at the Fermi level are averaged over about 0.1 eV.", "The formation energy is relative to fcc Sr (ferromagnetic in r²SCAN, unlike the real metal; the moments lower that metal by about 8 meV per Sr atom), fcc Rh and fcc Al.", "Our list of phases has no other structure of this formula, so none was compared."], "values": {"formation_energy_eV_per_atom": -0.531, "energy_above_hull_meV_per_atom": 59, "cohesive_energy_eV_per_atom": 4.14, "band_gap_eV": 0.0, "states_at_fermi_level_per_eV_per_atom": 0.47, "unenhanced_sommerfeld_coefficient_mJ_per_K2_per_mol_of_atoms": 1.11, "density_g_per_cm3": 5.87, "volume_Å3_per_atom": 23.1, "magnetic_order": "none", "dimensions_of_bonding": 3, "is_polar": false, "nearest_neighbours_Å": {"Rh–Al": 2.48, "Sr–Rh": 3.15}, "neighbours": {"Sr": "6 Rh (4 at 3.15 and 2 at 3.25 Å), 4 Al (2 at 3.52 and 2 at 3.57 Å) and 5 Sr (1 at 3.72 and 4 at 3.78 Å)", "Rh": "2 Al at 2.48 Å (107° apart), 2 Rh at 2.95 and 3.14 Å and 6 Sr (4 at 3.15 and 2 at 3.25 Å)", "Al": "4 Rh at 2.48 Å and 8 Sr (4 at 3.52 and 4 at 3.57 Å)"}, "shortest_distances_of_other_pairs_Å": {"Al–Al": 3.99}, "lowest_mixture_of_other_formulas": [{"formula": "Sr5Rh2", "space_group": "C2/c", "share_of_atoms": 0.525, "formation_energy_eV_per_atom": -0.195, "structure_is_from": "Alexandria"}, {"formula": "RhAl", "space_group": "Pm-3m", "share_of_atoms": 0.4, "formation_energy_eV_per_atom": -1.167, "structure_is_from": "the Materials Project"}, {"formula": "SrRh2", "space_group": "Fd-3m", "share_of_atoms": 0.075, "formation_energy_eV_per_atom": -0.278, "structure_is_from": "the Materials Project"}], "energy_above_that_mixture_meV_per_atom": 59}, "structure": {"cell": {"a": 3.986, "b": 6.09, "c": 9.518}, "sites": [["Sr", "4i", 0, 0, 0.3045], ["Rh", "4g", 0, 0.242, 0], ["Al", "2b", 0, 0.5, 0.5]], "relaxed_in": "r²SCAN", "before_relaxation": {"source": "a calculated one from the Alexandria database", "space_group": "Immm", "cell": {"a": 3.981, "b": 6.165, "c": 9.573}, "sites": [["Sr", "4i", 0, 0, 0.3034], ["Rh", "4g", 0, 0.2441, 0], ["Al", "2b", 0, 0.5, 0.5]]}}, "notes_on_the_results": {"notes": ["No lower state came from starting with parallel or opposed spins."]}, "run_times": {"relaxation_and_ground_state": ["The learned potential PET-MAD, first guess at the structure, which DFT may not use (5 atoms): 13 s on 4 vCPUs (AMD EPYC).", "r²SCAN single point, 9 runs: from 5 s (5 atoms, 288 k-points, light settings) to 34 s (10 atoms, 144 k-points, spin-polarised, light settings) on 4 vCPUs, summing to 3.0 min.", "r²SCAN single point, 2 runs (10 atoms, 144 k-points, spin-polarised, light settings): 6 to 7 s each on 16 vCPUs (Intel Xeon).", "r²SCAN relaxation (5 atoms, 320 k-points, 5 steps): 27 s on 4 vCPUs (Intel Xeon).", "r²SCAN relaxation (5 atoms, 864 k-points, 4 steps): 11 s on 16 vCPUs (Intel Xeon).", "r²SCAN single point with band energies (5 atoms, 384 k-points, bands at 323 k-points): 19 s on 4 vCPUs (Intel Xeon).", "Together these used 22 vCPU-minutes."]}}